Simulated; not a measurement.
{"material": "amorphous Ti₇₀Te₃₀ oxide", "family": "optical oxide films and glasses", "design": {"base": "Ti", "second": "Te", "second_percent": 30, "third": null, "third_percent": 0, "fourth": null, "fourth_percent": 0}, "nominal_atomic_percent": {"O": 66.67, "Te": 10.0, "Ti": 23.33}, "method": "One cell of this glass, which learned potentials quenched from the melt and DFT then relaxed. One cell's values scatter about the glass's. Springs kept the hot anions from pairing. So fast a quench leaves more disorder than a real glass has, and the composition may really crystallise or unmix. VASP then calculated the cells in r²SCAN+rVV10 at one k-point, without spin. A cell counts as relaxed if no force is over 0.15 eV/Å. A learned potential proposes how the ions follow a strain or a field, and directions in which it slides are pinned. That can leave one cell's modulus a fifth too high. The moduli are Voigt's averages, an upper bound. Neighbours are counted within 1.32 times the cation's usual distance to its three nearest anions, and their means are over the cations. The mean bond length averages each kind of bond's median. The formation energy is from the elements' crystals and molecules, whose runs had their own cutoff and k-meshes, with no correction. The electrons' responses are plain r²SCAN's. The spectrum is of independent electrons on a finer mesh, with the empty bands raised by HSE06's shift. Tauc's line is fitted where α is 30,000 to 200,000 per cm, and no gap is given where it ends well below the cells' lowest transitions. The index is at 633 nm, from ε∞ in a finite field, with that spectrum's dispersion.", "check_against_measurements": {"summary": "Against measurements on dense films and bulk glasses of oxides and oxynitrides, this method's mean error, and its root-mean-square error in a change, were: density 1% low and 5% (45 cases); Young's modulus 18% low and 21% (29 cases); index 1% high and 3% (34 cases); dielectric constant κ 3% low and 37% (76 cases); Tauc gap 13% low and 23% (31 cases, and 1 with no value). Over amorphous materials of all sorts, they were 1% high and 2% for 50 bond lengths, and 1% high and 13% for 53 coordination numbers. No formation energy or thermal conductivity was compared.", "properties": {"density": {"bar": "met", "least_change_taken_as_resolved": "12%"}, "Young's modulus": {"bar": "missed, with an error in a change of 21% (23% among films), against a bar of 11% and 64% for predicting no change", "least_change_taken_as_resolved": "26%"}, "refractive index": {"bar": "missed, with an error in a change of 4.1% among films, against a bar of 3.5% and 19% for predicting no change", "least_change_taken_as_resolved": "7%"}, "dielectric constant κ": {"bar": "missed, with an error in a change of 37% (45% among films), against a bar of 15% and 90% for predicting no change", "least_change_taken_as_resolved": "57%"}, "Tauc gap": {"bar": "missed, with an error in a change of 23%, against a bar of 9% and 39% for predicting no change", "least_change_taken_as_resolved": "26%"}, "mean bond length": {"bar": "missed, with an error in a change of 2.7% among films, against a bar of 2% and 22% for predicting no change", "least_change_taken_as_resolved": "4%"}, "mean coordination number": {"bar": "missed, with an error in a change of 13% (15% among films), against a bar of 10% and 69% for predicting no change", "least_change_taken_as_resolved": "17%"}}}, "atoms_in_the_cell": {"O": 66, "Te": 10, "Ti": 23}, "density_g_per_cm3": 4.579, "youngs_modulus_gpa": 90.466, "mean_coordination": 5.303, "mean_bond_length_angstrom": 1.952, "formation_energy_ev_per_atom": -2.627, "static_dielectric_constant": 28.937, "refractive_index": 2.372, "tauc_gap_ev": 3.576, "bulk_modulus_gpa": 65.512, "shear_modulus_gpa": 35.621, "electronic_dielectric_constant": 5.258, "hse06_gap_between_levels_at_gamma_ev": 3.604, "failures": [], "structure_from_the_learned_potential": {"cubic_cell_side_angstrom": 10.78, "positions_angstrom": {"O": [[5.266, 0.822, 7.123], [6.774, 3.946, 9.497], [4.732, 5.149, 10.141], [0.508, 3.315, 9.075], [5.091, 4.374, 1.75], [6.1, 7.05, 9.024], [9.013, 9.651, 3.982], [1.599, 6.757, 9.588], [0.063, 7.751, 4.939], [9.645, 7.578, 7.151], [1.144, 1.897, 6.751], [2.954, 10.396, 6.452], [4.209, 9.366, 2.418], [2.333, 4.212, 6.845], [2.158, 5.661, 4.259], [3.04, 0.705, 1.96], [0.351, 5.339, 2.344], [8.235, 6.527, 3.261], [1.639, 1.945, 0.248], [1.535, 7.955, 1.932], [6.232, 6.415, 6.572], [7.177, 3.223, 5.483], [2.402, 9.035, 4.085], [5.153, 3.689, 7.454], [5.864, 5.147, 4.241], [9.625, 5.497, 9.973], [6.342, 9.118, 7.654], [0.053, 5.539, 7.72], [5.17, 9.885, 4.894], [2.207, 9.894, 0.164], [6.634, 2.162, 0.976], [2.722, 0.839, 8.796], [10.384, 3.036, 1.229], [4.028, 7.681, 10.752], [1.723, 6.901, 6.467], [4.897, 10.758, 0.239], [0.48, 10.026, 6.025], [8.874, 2.61, 10.193], [3.917, 6.831, 2.804], [8.69, 1.284, 2.405], [6.392, 6.85, 1.111], [8.525, 7.861, 9.275], [4.212, 2.482, 10.444], [0.5, 10.504, 2.676], [8.915, 10.168, 7.039], [0.073, 4.327, 5.481], [0.041, 8.496, 10.006], [3.803, 5.991, 8.089], [7.833, 4.495, 1.365], [9.282, 3.609, 3.511], [2.764, 5.541, 0.905], [10.117, 0.321, 0.452], [4.439, 2.687, 4.943], [0.016, 0.611, 8.867], [8.824, 9.094, 1.059], [7.815, 8.2, 5.648], [3.85, 8.073, 5.905], [9.266, 3.436, 7.419], [7.177, 0.427, 5.122], [7.783, 5.577, 8.098], [8.724, 5.608, 5.546], [6.074, 7.791, 3.954], [6.748, 10.035, 2.54], [9.408, 1.772, 5.545], [1.586, 9.099, 8.064], [4.01, 9.136, 8.71]], "Te": [[4.061, 2.28, 6.873], [0.298, 3.55, 2.908], [5.038, 0.302, 2.099], [2.784, 5.197, 9.637], [8.232, 6.387, 1.422], [8.06, 1.023, 6.667], [9.319, 9.703, 10.064], [6.002, 3.31, 3.997], [3.179, 5.744, 6.012], [5.45, 8.653, 9.887]], "Ti": [[0.584, 3.538, 7.274], [8.393, 2.706, 1.237], [5.59, 3.447, 0.183], [5.862, 5.295, 8.347], [8.655, 4.211, 9.009], [1.981, 6.354, 2.495], [10.248, 6.882, 8.974], [4.302, 8.371, 4.037], [3.074, 0.966, 10.592], [4.667, 6.112, 1.289], [0.028, 1.948, 10.255], [7.095, 6.474, 4.894], [9.475, 10.472, 2.267], [1.335, 0.293, 7.637], [2.06, 9.795, 2.196], [4.659, 9.781, 6.754], [9.057, 3.642, 5.427], [7.489, 7.643, 7.582], [2.232, 8.597, 9.64], [1.891, 8.772, 5.824], [7.035, 9.545, 4.244], [9.703, 9.044, 5.631], [10.518, 6.206, 5.997]]}}, "structure_relaxed_by_dft": {"cubic_cell_side_angstrom": 10.758, "positions_angstrom": {"O": [[5.247, 0.828, 7.085], [6.841, 3.995, 9.513], [4.722, 5.142, 10.119], [0.265, 3.357, 9.043], [5.067, 4.341, 1.732], [6.103, 7.032, 9.01], [8.967, 9.618, 3.982], [1.619, 6.734, 9.55], [0.044, 7.714, 4.918], [9.617, 7.574, 7.114], [1.114, 1.876, 6.774], [2.939, 10.348, 6.426], [4.139, 9.38, 2.43], [2.297, 4.209, 6.86], [2.166, 5.632, 4.235], [3.017, 0.742, 1.905], [0.335, 5.36, 2.332], [8.209, 6.55, 3.261], [1.709, 2.082, 0.151], [1.532, 7.965, 1.841], [6.254, 6.358, 6.575], [7.14, 3.201, 5.349], [2.36, 8.938, 4.082], [5.204, 3.676, 7.453], [5.804, 5.148, 4.217], [9.642, 5.527, 10.023], [6.314, 9.083, 7.63], [10.728, 5.516, 7.715], [5.117, 9.846, 4.87], [2.206, 9.903, 0.156], [6.636, 2.177, 1.02], [2.718, 0.778, 8.773], [10.41, 3.022, 1.247], [4.026, 7.674, 10.715], [1.703, 6.845, 6.455], [4.899, 10.752, 0.258], [0.477, 9.982, 6.038], [8.853, 2.61, 10.234], [3.9, 6.825, 2.774], [8.683, 1.268, 2.435], [6.378, 6.837, 1.104], [8.52, 7.87, 9.244], [4.287, 2.462, 10.294], [0.54, 10.504, 2.747], [8.878, 10.131, 7.024], [0.061, 4.292, 5.453], [0.04, 8.511, 9.996], [3.804, 5.968, 8.076], [7.819, 4.512, 1.415], [9.308, 3.589, 3.47], [2.75, 5.539, 0.897], [10.169, 0.341, 0.487], [4.371, 2.748, 4.976], [10.746, 0.576, 8.875], [8.871, 9.104, 1.099], [7.786, 8.163, 5.62], [3.832, 8.012, 5.9], [9.194, 3.403, 7.326], [7.125, 0.386, 5.124], [7.854, 5.581, 8.105], [8.687, 5.565, 5.519], [6.028, 7.764, 3.956], [6.684, 9.996, 2.527], [9.35, 1.719, 5.5], [1.592, 9.042, 8.052], [4.016, 9.106, 8.683]], "Te": [[4.065, 2.302, 6.894], [0.355, 3.581, 2.908], [5.018, 0.309, 2.113], [2.789, 5.183, 9.594], [8.218, 6.386, 1.428], [8.02, 0.992, 6.647], [9.333, 9.747, 10.083], [5.895, 3.322, 3.936], [3.169, 5.717, 5.998], [5.455, 8.631, 9.852]], "Ti": [[0.552, 3.521, 7.223], [8.404, 2.714, 1.305], [5.628, 3.435, 0.147], [5.918, 5.274, 8.332], [8.784, 4.192, 8.996], [1.97, 6.375, 2.467], [10.207, 6.897, 8.979], [4.252, 8.325, 4.03], [3.104, 0.993, 10.544], [4.66, 6.082, 1.268], [0.044, 1.968, 10.276], [7.066, 6.44, 4.861], [9.51, 10.452, 2.319], [1.305, 0.254, 7.641], [2.075, 9.787, 2.168], [4.647, 9.755, 6.737], [9.0, 3.592, 5.383], [7.498, 7.612, 7.564], [2.253, 8.571, 9.638], [1.871, 8.717, 5.834], [6.991, 9.497, 4.23], [9.669, 9.011, 5.628], [10.461, 6.18, 5.977]]}}, "run_times": ["melt and quench on the learned potential PET-MAD-S 1.6 (with VASP's single points, to correct its pressure), 6 runs (99 to 102 atoms): 6,996 to 9,046 s each on 4 vCPUs (AMD EPYC).", "r²SCAN+rVV10 relaxation in VASP, 6 runs (99 to 102 atoms): 595 to 2,815 s each on 16 vCPUs (AMD EPYC).", "r²SCAN response to a field in VASP, 4 runs (99 to 102 atoms): 1,935 to 2,440 s each on 16 vCPUs (AMD EPYC).", "r²SCAN+rVV10 force constants in VASP, 4 runs (99 to 102 atoms): 600 to 779 s each on 16 vCPUs (AMD EPYC, Intel Xeon).", "r²SCAN+rVV10 elastic constants in VASP, 6 runs (99 to 102 atoms): 1,036 to 1,884 s each on 16 vCPUs (AMD EPYC, Intel Xeon).", "HSE06 levels in VASP, 4 runs (99 to 102 atoms): 257 to 500 s each on 16 vCPUs (AMD EPYC, Intel Xeon).", "r²SCAN optical spectrum in VASP, 4 runs (99 to 102 atoms): 599 to 1,677 s each on 16 vCPUs (AMD EPYC, Intel Xeon)."]}